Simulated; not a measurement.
{"formula": "MnF2", "space_group": "P4_2/mnm", "property": "a calculation that gave no result", "of": "the paramagnet's gap, local moment and mass enhancement, from its frontier d bands alone", "method": {"name": "DMFT on the frontier bands, starting from the crystal as relaxed in r²SCAN+U (U = 1.7 eV on Mn)", "program": "Quantum ESPRESSO 7.5; our DFT code", "settings": {"bands": "r2scan", "kelvin": 600}, "in_general": "Dynamical mean-field theory, by quantum Monte Carlo without magnetic order, on only the r²SCAN d bands at the Fermi level, which must stand apart. U and J come from the constrained RPA, raised by 15% (PBEsol's by 30%) where only some d orbitals count. Only density–density terms are kept. Correlations between atoms, spin–orbit coupling and other bands, which may narrow a gap, are left out. Quantum ESPRESSO gives the bands, our DFT code U and J, w2dynamics the impurity's solution, and TRIQS the lattice sums. Our own scripts choose the bands, run the loop, fit the self-energy, and derive gaps, masses and γ."}, "notes": ["Its times may leave out other runs that it had begun."], "structure": {"cell": {"a": 4.887, "c": 3.319}, "sites": [["Mn", "2a", 0, 0, 0], ["F", "4f", 0.3051, 0.3051, 0]], "relaxed_in": "r²SCAN+U (U = 1.7 eV on Mn)", "starting_structure": "a measured one from the Crystallography Open Database"}, "notes_on_the_results": {"notes": ["In r²SCAN without spin, other bands cross Mn's d bands or pass the Fermi level beside them, so neither some of its d orbitals nor all five can be treated alone."]}, "run_times": {"this_calculation": ["Quantum ESPRESSO, r²SCAN ground state and orbital-projected bands (6 atoms): 55 s on 16 vCPUs (AMD EPYC)."]}}